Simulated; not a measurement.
{"formula": "Ag3Au8Al2", "space_group": "P2/m", "property": "orbital make-up of the electronic states", "method": {"name": "r²SCAN, with Löwdin's projections of the states", "program": "our DFT code", "known_error": "In our tests on 61 crystals, our DFT code and VASP agreed within 0.05 eV on a centre and 1 point on a share nine times in ten, but another choice of orbitals often changes a share by 10 to 60% of itself, and typically moves a centre by 0.1 eV, or by 0.3 for an early metal's d and 0.7 for a metal's p."}, "notes": ["Our DFT code projects the states on free atoms' orbitals, made orthogonal by Löwdin's method, and our own script averages over energy, so counts and shares are approximate.", "A shell's centre is the mean energy of the middle 80% of its filled states, over all its element's atoms, and its marks are the means around their 10% and 90% points. Its count includes its share of the bonds, so a formally empty shell has one too.", "Energies are from the Fermi level, and states are counted down to −12 eV, or −17 for Al 3p. A shell may have gaps between its marks, so its centre is a mean and needn't be a level. Weight in a distant band can pull a mark far out, and the centre too.", "Densities of states are of both spins, and are converged to about 5%, except beside narrow peaks and in dips. Those at the Fermi level are averaged over about 0.1 eV, so beside a steep edge they take in its tail.", "These states are calculated without spin–orbit coupling, which would split Au 5d."], "caution": "Some of these results are doubtful; see the notes after them.", "structure": {"cell": {"a": 7.524, "b": 4.239, "c": 8.397, "beta": 116.45}, "sites": [["Ag", "1a", 0, 0, 0], ["Ag", "2n", 0.2943, 0.5, 0.9995], ["Au", "2m", 0.1355, 0, 0.7382], ["Au", "2m", 0.3978, 0, 0.2599], ["Au", "2n", 0.137, 0.5, 0.2729], ["Au", "2n", 0.3369, 0.5, 0.6739], ["Al", "2m", 0.2388, 0, 0.4755]], "relaxed_in": "r²SCAN", "starting_structure": "a calculated one from the Alexandria database"}, "values": {"filled_shells": {"Ag 4d": {"electrons_per_atom": 9.9, "centre_eV": -4.53, "lower_mark_eV": -6.1, "upper_mark_eV": -3.2}, "Au 5d": {"electrons_per_atom": 9.7, "centre_eV": -4.82, "lower_mark_eV": -6.5, "upper_mark_eV": -3.1}, "Al 3p": {"electrons_per_atom": 2.4, "centre_eV": -4.47, "lower_mark_eV": -7.5, "upper_mark_eV": -0.6}}, "states_at_the_fermi_level_per_eV_per_atom": 0.3, "mean_states_per_eV_per_atom_in_ranges_from_the_fermi_level": {"−1.5 to 0 eV": 0.26, "−0.3 to 0 eV": 0.29, "0 to 0.3 eV": 0.3, "0 to 1.5 eV": 0.3}, "shares_at_the_fermi_level_percent": {"Al 3p": 24, "Au 5d": 20, "Ag 4d": 3, "the rest": 53}, "states_at_the_fermi_level_per_eV_per_atom_of_its_element": {"Ag 4d": 0.035, "Au 5d": 0.097, "Al 3p": 0.45}}, "ground_state": {"method": "r²SCAN", "program": "our DFT code", "energy_above_hull_meV_per_atom": 43, "magnetic_order": "none"}, "notes_on_the_results": {"notes": ["Within 1.5 eV of the Fermi level the density of states, per eV and atom and averaged over about 0.1 eV, is highest (0.32) at +0.40 eV. Within 1.5 eV of the Fermi level it is lowest (0.24) at −0.60 eV.", "The rest of the states lies in shells that aren't named, such as most elements' outer s, or in no orbital, as between the atoms. At the Fermi level it is so large that the named shells are a poor description. Most metals' empty p shells aren't projected on, so their neighbours' counts and shares take in part of that weight.", "The remaining notes are on the crystal's structure and ground state.", "The crystal's structure is within 0.1 Å of space group Cmmm."]}, "run_times": {"this_property": ["Our DFT code, r²SCAN single point with density of states (13 atoms, 270 k-points, 1,440-point k-mesh for the density of states): 56 s on 16 vCPUs (AMD EPYC)."]}}